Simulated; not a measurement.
{"formula": "KLaTeS", "space_group": "R3m", "property": "refractive index and optical absorption", "method": {"name": "r²SCAN+rVV10 by independent particles, moved to HSE06's gap, without excitons, local fields, phonons or spin–orbit coupling", "program": "dft", "known_error": "In our tests on 54 crystals with direct gaps over 1.2 eV, it missed the refractive index measured below the gap by 3% on average, while Abbe numbers were about a quarter too high, and absorption near the edge was often only half the measured."}, "notes": ["If p, d or f levels of Te form a band edge, spin–orbit coupling mixes them, which can shrink the spread between polarisations. r²SCAN+rVV10 misplaces the f levels of La, so the transitions from or to them are unreliable.", "The onsets share the error of HSE06's gap. In our tests on 150 semiconductors to which it gave 1 to 4 eV, HSE06 missed the measured gap by 0.3 eV on average, and was up to about 1 eV too narrow in ionic ones.", "Coordinates of k are in the reciprocal axes of the conventional cell.", "The remaining notes are on the crystal's structure and ground state.", "The gap in r²SCAN+rVV10 is typically 20 to 30% too narrow, by our tests.", "With spin–orbit coupling a gap in r²SCAN+rVV10 is usually too narrow, so it needn't be nearer the real one than the gap without."], "caution": "Some of these results are doubtful; see the notes after them.", "values": {"refractive_index_at_long_wavelengths": 2.33, "electronic_permittivity": 5.43, "refractive_index_at_589_nm": 2.54, "refractive_index_at_589_nm_by_polarisation": {"across c": 2.61, "along c": 2.39}, "birefringence_at_long_wavelengths": 0.131, "birefringence_at_589_nm": 0.215, "abbe_number": null, "onset_of_direct_absorption_at_1_per_μm_eV": 2.89, "onset_above_band_gap_eV": 0.56, "onset_of_direct_absorption_at_10_per_μm_eV": 3.02, "direct_absorption_at_589_nm_per_μm": 0, "efficiency_of_an_ideal_solar_cell_0.5_μm_thick_by_direct_absorption_percent": 4.5}, "structure": {"cell": {"a": 4.459, "c": 23.127}, "sites": [["K", "3a", 0, 0, 0], ["La", "3a", 0, 0, 0.4846], ["Te", "3a", 0, 0, 0.2344], ["S", "3a", 0, 0, 0.7572]], "relaxed_in": "r²SCAN+rVV10", "starting_structure": "a calculated one from the Alexandria database"}, "ground_state": {"method": "r²SCAN+rVV10", "program": "dft", "energy_above_hull_meV_per_atom": 27, "magnetic_order": "none"}, "notes_on_the_results": {"notes": ["Every transition is moved up by 0.44 eV, which makes the least direct gap 2.89 eV, as in HSE06. The band gap in HSE06 is 2.34 eV, and without phonons nothing is absorbed between the two.", "The transition across r²SCAN+rVV10's least direct gap, at the zone-boundary point k = (0, 0.5, 1), is allowed: its Kane energy 2|p|²/m is 1.48 eV, as a mean over polarisations (2.2 across c and 0.00 along c).", "Some polarisation reaches 1 per μm at 2.89 eV, and at 3.25 eV all of them do, a spread of 0.36 eV. By axis, it is first reached at 2.89 eV across c and 3.25 eV along c.", "Up to 10 eV, the mean ε₂, smoothed by 0.1 eV, has peaks of 6.4 at 3.4 eV, 6.4 at 4.2 eV, 8.4 at 6.6 eV and 5.8 at 7.7 eV.", "The mean index rises by 0.2254 from 656 to 486 nm, for an Abbe number of 6.8, which doesn't count, since with phonons the crystal would absorb some of that light across its indirect gap.", "Sunlight (AM1.5G) offers 8.4 mA/cm² above the band gap of 2.34 eV, of which a film 500 nm thick on a mirror, with no reflection at its front, absorbs 2.5 by direct transitions. With only the radiative loss of a perfect absorber with that gap, a film's efficiency would be 4.5%. With so indirect a gap a real film also absorbs with a phonon's help, as silicon does, and could be far more efficient.", "Spin–orbit coupling, which is left out, narrows the least direct gap by 0.10 eV, and may move the onsets by as much."]}, "run_times": {"this_property": ["HSE06 single point with band energies (4 atoms, 75 k-points, bands at 3 k-points): 11 s on 16 vCPUs (Intel Xeon).", "r²SCAN+rVV10 single point with independent-particle optics (4 atoms, 196 k-points, 57 bands, k·p interpolation between the k-points): 26 s on 4 vCPUs (Intel Xeon).", "r²SCAN+rVV10 single point with independent-particle optics (4 atoms, 196 k-points, 1 k-point for the optics, 21 empty bands): 21 s on 4 vCPUs (Intel Xeon).", "Together these used 6.1 vCPU-minutes."]}}